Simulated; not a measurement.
{"formula": "Ni3In4", "space_group": "C2/m", "property": "electric field gradients and quadrupole couplings", "method": {"name": "r²SCAN", "program": "our DFT code", "known_error": "In our tests on 74 crystals, 83 quadrupole couplings of various elements lay typically 10% from the measured ones, and within 25% four times in five, though small ones can be far off."}, "notes": ["The gradients are for atoms at rest. Vzz is the tensor's principal value of largest size. A coupling is the size of eQVzz/h, for the isotope's tabulated quadrupole moment Q (Stone, IAEA, INDC(NDS)-0833, 2021). A site's number counts its element's sites in the structure's order.", "Spin–orbit coupling is left out, which can move the gradients at and beside In. In our tests it moved some heavy elements' by next to nothing, and Bi's in Bi₂Se₃ by over half."], "caution": "Some of these results are doubtful; see the notes after them.", "structure": {"cell": {"a": 12.259, "b": 4.154, "c": 5.186, "beta": 108.54}, "sites": [["Ni", "2a", 0, 0, 0], ["Ni", "4i", 0.2129, 0, 0.3364], ["In", "4i", 0.1678, 0, 0.8007], ["In", "4i", 0.4212, 0, 0.7005]], "relaxed_in": "r²SCAN", "starting_structure": "a calculated one from the Alexandria database"}, "values": {"sites": {"Ni1": {"Vzz_1e21_V_per_m2": -3.8, "asymmetry": 0.07, "isotope": "61Ni", "quadrupole_coupling_size_MHz": 14.9, "highest_NQR_line_MHz": 7.44}, "Ni2": {"Vzz_1e21_V_per_m2": 2.43, "asymmetry": 0.41, "isotope": "61Ni", "quadrupole_coupling_size_MHz": 9.5, "highest_NQR_line_MHz": 4.88}, "In1": {"Vzz_1e21_V_per_m2": -19.7, "asymmetry": 0.28, "Vzz_axis": "towards a neighbouring Ni", "isotope": "115In", "quadrupole_coupling_size_MHz": 367, "highest_NQR_line_MHz": 60.8}, "In2": {"Vzz_1e21_V_per_m2": 19.4, "asymmetry": 0.26, "Vzz_axis": "at 74° to its shortest bond (to Ni)", "isotope": "115In", "quadrupole_coupling_size_MHz": 362, "highest_NQR_line_MHz": 59.9}}}, "ground_state": {"method": "r²SCAN", "program": "our DFT code", "energy_above_hull_meV_per_atom": 89, "magnetic_order": "none"}, "notes_on_the_results": {"notes": ["By Löwdin's projections, In1's p orbital along the axis of Vzz holds 0.85 electrons, and the two across it 0.60 each on average; In2's p orbital along the axis of Vzz holds 0.56 electrons, and the two across it 0.79 each on average. These counts move charge from anions to cations, so they compare only between sites with like neighbours, and to about 0.03 electron. In our tests such counts followed large changes of a gradient, but not always those of about 10%.", "The gradient at Ni1 and Ni2 is less sure than the known error says. In our repeats of gradients over 0.3 × 10²¹ V/m² that passed our other checks, our DFT code's and VASP's sizes differed by over a quarter at 17 of 48 sites of Ni and 12 of 44 of Ir, against 4% of all others.", "At Ni1 and Ni2, a coarser mesh of k-points may change the gradient by up to a quarter, or by 0.04 × 10²¹ V/m² where it is small."]}, "run_times": {"this_property": ["Our DFT code, r²SCAN single point with electric field gradients, 2 runs (7 atoms): 19 s (1,620 k-points) and 48 s (3,822 k-points) on 16 vCPUs (Intel Xeon).", "Our DFT code, r²SCAN single point (7 atoms, 768 k-points): 29 s on 16 vCPUs (Intel Xeon).", "Together these used 26 vCPU-minutes."]}}